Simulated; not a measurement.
{"formula": "ZnMn4N3", "space_group": "P6_3/mmc", "property": "a calculation that gave no result", "of": {"calculation": "magnetocrystalline anisotropy", "settings": {"functional": "r2SCAN", "self-consistent": false}}, "method": {"name": "magnetocrystalline anisotropy, for the crystal as relaxed in r²SCAN", "program": "dft"}, "notes": ["The remaining notes are on the crystal's structure and ground state.", "r²SCAN can give a metal moments that are too large, or that the real one lacks, and can choose the wrong order.", "r²SCAN's large moments on Mn made several metals' volumes over 5% too large in our tests."], "caution": "The crystal's structure or ground state is in some doubt; see the notes after the results.", "structure": {"cell": {"a": 2.929, "c": 22.832}, "sites": [["Zn", "2c", "1/3", "2/3", 0.25], ["Mn", "4e", 0, 0, 0.1566], ["Mn", "4f", "1/3", "2/3", 0.0531], ["N", "2a", 0, 0, 0], ["N", "4f", "1/3", "2/3", 0.6069]], "relaxed_in": "r²SCAN", "starting_structure": "a calculated one from the Open Quantum Materials Database"}, "ground_state": {"method": "r²SCAN", "program": "dft", "energy_above_hull_meV_per_atom": 32, "magnetic_order": "antiferromagnetic"}, "notes_on_the_results": {"notes": ["The anisotropy is not settled, since the spins' response to spin–orbit coupling comes out unstable. An unstable response may be the method's fault, or the calculated collinear order may be no minimum.", "The remaining notes are on the crystal's structure and ground state.", "In its magnetic order, a distortion strains the crystal by up to 0.8% and shifts atoms by up to 0.07 Å, which is averaged out in the structure that is given."]}, "run_times": {"this_calculation": ["r²SCAN single point with force-theorem magnetic anisotropy, stopped by an error, 3 runs (32 atoms, 154 k-points, spin-polarised): 2.1 to 4.1 min each on 16 vCPUs (AMD EPYC), summing to 8.9 min."]}}